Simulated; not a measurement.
{"material": "amorphous SiO₂/largely crystalline HfO₂ with an oxide layer of 75% Ac and 25% Mg", "family": "dipole layers between amorphous silica and largely crystalline hafnia", "design": {"dopant": "Mg", "codopant": "Ac", "share": 75}, "added_cations_1e14_per_cm2": {"Ac": 5.44, "Mg": 1.81}, "method": "Learned potentials made this structure. NEP89 quenched the two films, and PET-MAD relaxed them, and then, with every mass set to 25 u, melted the middle of the stack at 5000 K, held it at 3200 K for 4.5 ps, cooled it to 1400 K in 9 ps and then to 100 K, and relaxed it. r²SCAN at 500 eV (PAW, Γ point, dipole correction) then relaxed it for up to 12 steps, towards 0.12 eV/Å. Atoms tagged 0 stayed where the potentials put them, and those tagged 2 moved as one body. The undoped stacks' and crystalline oxides' values were calculated beforehand in the DFT code, with the same PAW files. A threshold shift is the vacuum step of a blank, which is the same stack with a layer of HfO₂, less this stack's.", "check_against_measurements": "This method missed its check: for six elements, differences between mean shifts were 0.32 V off, where 0.25 was allowed and predicting no change gives 0.44. That supports a large change's direction, and not its size. The other quantities are unchecked. No measured shift was compared for Ac.", "limits": "There is no silicon channel, gate metal or fixed charge, and the layer was put at the interface by hand. The potentials have no explicit long-range electrostatics. PET-MAD's energies favour large dipoles more than r²SCAN's do, so it probably exaggerates differences between layers. The slab's free faces can set its gap. The melt's height is fixed by an assumed volume for each oxide, which the added thickness mostly repeats.", "note": "This is one small glass. Its step scatters from glass to glass by 0.6 to 1.2 V, depending on the layer, so only the mean of many is a prediction. A state's shares are as the DFT code divides it among the atoms, and another division would give other shares.", "zero_of_the_shifts": "The blank only adds HfO₂ to HfO₂, which should shift nothing, yet its vacuum step lies 0.26 ± 0.05 V from that of the stack with no layer, for an unknown cause. So the zero of these shifts is unsure by about that much, and those from the blank were mostly more negative than the measured ones.", "threshold_shift_of_all_cells_V": {"mean": -0.437, "standard_error": 0.076, "cells": 127, "mean_from_the_stack_with_no_layer": -0.168}, "r2SCAN": {"vacuum_step_hafnia_less_silica_eV": -1.653, "slab_gap_eV": 3.685, "highest_filled_state_shares": {"O": 0.93, "Si": 0.0, "Hf": 0.06, "Ac": 0.01, "Mg": 0.0}, "lowest_empty_state_shares": {"O": 0.38, "Si": 0.0, "Hf": 0.61, "Ac": 0.01, "Mg": 0.0}, "threshold_shift_V": -0.253, "largest_force_left_eV_per_angstrom": 0.197, "dopants": {"Ac": {"effective_coordination_number": 5.64, "oxygen_bond_angstrom": 2.533, "share_of_its_oxygens_on_Si": 0.4, "share_of_its_oxygens_on_Hf": 0.6}, "Mg": {"effective_coordination_number": 3.77, "oxygen_bond_angstrom": 1.993, "share_of_its_oxygens_on_Si": 0.62, "share_of_its_oxygens_on_Hf": 0.5}}, "Si_O_Si_bridges": 43, "oxygens_on_one_Si": 10, "O_O_bonds": 0}, "structure_from_the_learned_potentials": {"cell_angstrom": [10.5, 10.5, 30.0], "elements": "O O O O O Si O Si O O O O Si O Si O Si O Si O O O O Si O Si Si Si O Si O O O Si O Si Si O Si Si O O Si O O Si O Si O O O O O O O Si Si O O O O Si O O O O O O Si O O Si O Hf O O O O Hf Hf O O Hf O O Hf O O Hf O Hf O O O O O Hf O Hf O O O O O O O Hf O O O Hf Hf Hf O O Hf O Hf Hf O O O Hf Hf Hf O O O O O O Hf Hf Hf O O Hf O O O O O O Hf Ac Ac Ac Ac O O O O O O Mg Mg O O Ac O O O Ac", "tags": "0001011101010110011000000001011011100000001011011100110001011111101111011222212112112211212122221211222212212112211212122211112221121112111112121111111111111111111", "positions_angstrom": [[1.98, 3.914, 8.178], [7.871, 2.614, 8.296], [5.545, 5.747, 6.8], [4.26, 6.724, 9.014], [4.013, 0.08, 6.22], [0.979, 0.794, 12.164], [3.71, 4.62, 10.768], [1.395, 6.042, 11.564], [9.98, 6.447, 5.418], [1.871, 1.845, 13.031], [4.756, 4.007, 8.568], [7.533, 1.857, 12.545], [0.583, 4.335, 8.908], [5.076, 8.266, 10.836], [3.578, 8.508, 11.562], [0.914, 9.46, 9.158], [7.845, 2.907, 6.681], [2.174, 5.126, 12.699], [2.039, 10.496, 9.72], [8.814, 4.104, 6.16], [8.344, 1.584, 5.846], [6.611, 7.559, 8.477], [1.002, 4.284, 5.765], [5.262, 9.753, 6.836], [1.362, 9.98, 6.644], [8.335, 0.04, 6.368], [10.143, 5.045, 6.259], [8.481, 0.707, 11.784], [5.351, 8.254, 6.213], [6.205, 5.899, 12.065], [9.886, 1.144, 12.503], [2.798, 0.661, 8.472], [0.178, 6.623, 12.428], [7.803, 8.484, 13.229], [3.176, 2.211, 15.415], [9.176, 7.733, 6.057], [5.084, 4.227, 6.998], [10.095, 8.07, 7.354], [2.203, 3.553, 6.59], [0.196, 9.522, 7.709], [6.27, 3.27, 6.43], [4.989, 9.603, 8.423], [1.762, 1.919, 14.65], [9.394, 0.018, 7.623], [8.61, 1.05, 10.224], [4.683, 5.247, 9.641], [2.123, 1.965, 6.285], [3.701, 4.683, 12.4], [6.776, 9.04, 14.325], [6.082, 5.588, 10.48], [6.756, 10.362, 6.707], [8.835, 9.25, 5.439], [8.032, 9.704, 12.123], [6.146, 7.459, 18.008], [10.26, 2.956, 9.081], [2.582, 0.539, 6.872], [6.294, 7.138, 6.93], [3.106, 9.755, 10.649], [7.734, 7.048, 6.249], [4.735, 5.984, 12.758], [8.332, 3.589, 10.761], [7.982, 3.473, 12.338], [6.726, 4.464, 12.751], [2.468, 7.292, 11.332], [1.3, 1.126, 10.618], [10.331, 5.324, 7.861], [1.221, 0.446, 15.047], [0.903, 5.186, 10.27], [8.788, 2.545, 9.583], [4.203, 3.452, 13.231], [3.7, 4.014, 6.182], [5.22, 8.11, 9.205], [6.478, 2.249, 15.382], [1.899, 7.343, 23.054], [5.396, 0.66, 24.582], [0.148, 0.973, 22.755], [5.395, 3.467, 24.519], [2.612, 2.529, 20.522], [8.899, 2.093, 23.049], [4.162, 1.289, 19.711], [8.85, 10.27, 21.532], [1.896, 0.66, 24.577], [3.099, 3.468, 17.059], [3.236, 10.258, 18.891], [5.4, 8.72, 24.528], [5.399, 7.344, 23.058], [0.697, 7.689, 19.358], [0.481, 0.3, 19.62], [3.649, 10.009, 24.153], [3.639, 7.268, 18.269], [0.15, 10.011, 24.151], [8.434, 9.589, 19.103], [3.648, 0.974, 22.761], [8.899, 5.908, 24.579], [5.394, 5.906, 24.581], [7.152, 8.752, 22.576], [1.769, 6.656, 17.87], [0.148, 6.226, 22.759], [6.649, 2.949, 17.288], [3.352, 4.684, 18.724], [1.897, 5.907, 24.575], [3.648, 6.227, 22.759], [1.895, 3.467, 24.514], [7.148, 6.228, 22.766], [1.782, 5.555, 20.881], [3.642, 3.497, 22.564], [0.146, 4.756, 24.144], [0.222, 5.231, 18.424], [0.148, 8.747, 22.573], [8.551, 2.16, 20.926], [10.351, 6.01, 20.357], [3.644, 4.757, 24.145], [5.397, 2.092, 23.052], [0.594, 2.971, 15.116], [5.574, 10.249, 19.753], [7.15, 10.01, 24.157], [5.267, 5.272, 20.41], [1.897, 2.092, 23.046], [7.442, 0.394, 20.295], [1.901, 8.718, 24.523], [8.897, 3.468, 24.518], [0.143, 3.498, 22.561], [10.427, 4.365, 16.517], [3.418, 4.505, 20.766], [9.983, 9.239, 20.406], [9.084, 7.389, 20.942], [7.146, 3.501, 22.566], [7.148, 0.978, 22.768], [8.9, 8.719, 24.531], [8.963, 4.608, 20.389], [9.42, 10.305, 16.422], [7.146, 4.758, 24.15], [7.199, 3.651, 20.405], [4.769, 9.11, 18.003], [1.451, 2.559, 17.697], [8.903, 0.661, 24.579], [5.209, 5.755, 18.368], [5.523, 2.302, 20.924], [7.251, 2.0, 18.923], [6.86, 4.555, 18.523], [1.976, 5.093, 16.458], [3.657, 8.75, 22.572], [6.154, 9.953, 16.83], [8.899, 7.346, 23.059], [8.992, 1.534, 15.001], [0.212, 2.608, 19.796], [1.27, 8.211, 14.089], [1.319, 10.269, 17.378], [7.293, 7.033, 12.523], [9.673, 5.82, 15.579], [9.128, 8.062, 14.043], [9.084, 3.925, 13.375], [5.117, 4.449, 16.55], [4.61, 2.259, 18.031], [9.349, 5.913, 13.661], [5.491, 3.754, 14.556], [1.087, 7.926, 16.589], [3.698, 8.864, 13.126], [8.116, 8.477, 16.744], [3.598, 9.442, 16.366], [8.74, 3.189, 16.8], [1.05, 9.754, 12.487], [4.89, 10.466, 14.766]]}, "structure_after_r2SCAN": {"cell_angstrom": [10.5, 10.5, 30.0], "elements": "O O O O O Si O Si O O O O Si O Si O Si O Si O O O O Si O Si Si Si O Si O O O Si O Si Si O Si Si O O Si O O Si O Si O O O O O O O Si Si O O O O Si O O O O O O Si O O Si O Hf O O O O Hf Hf O O Hf O O Hf O O Hf O Hf O O O O O Hf O Hf O O O O O O O Hf O O O Hf Hf Hf O O Hf O Hf Hf O O O Hf Hf Hf O O O O O O Hf Hf Hf O O Hf O O O O O O Hf Ac Ac Ac Ac O O O O O O Mg Mg O O Ac O O O Ac", "tags": "0001011101010110011000000001011011100000001011011100110001011111101111011222212112112211212122221211222212212112211212122211112221121112111112121111111111111111111", "positions_angstrom": [[1.98, 3.914, 8.178], [7.871, 2.614, 8.296], [5.545, 5.747, 6.8], [4.236, 6.726, 8.974], [4.013, 0.08, 6.22], [0.928, 0.738, 12.187], [3.697, 4.628, 10.749], [1.38, 5.971, 11.598], [9.98, 6.447, 5.418], [1.815, 1.72, 13.134], [4.756, 4.007, 8.568], [7.471, 1.816, 12.487], [0.583, 4.335, 8.908], [5.021, 8.246, 10.816], [3.519, 8.453, 11.544], [0.914, 9.46, 9.158], [7.845, 2.907, 6.681], [2.217, 5.096, 12.726], [2.032, 10.498, 9.732], [8.814, 4.104, 6.16], [8.344, 1.584, 5.846], [6.611, 7.559, 8.477], [1.002, 4.284, 5.765], [5.262, 9.753, 6.836], [1.362, 9.98, 6.644], [8.335, 0.04, 6.368], [10.143, 5.045, 6.259], [8.462, 0.686, 11.756], [5.351, 8.254, 6.213], [6.216, 5.909, 12.015], [9.847, 1.136, 12.497], [2.798, 0.661, 8.472], [0.151, 6.466, 12.496], [7.805, 8.444, 13.241], [3.18, 2.189, 15.418], [9.176, 7.733, 6.057], [5.084, 4.227, 6.998], [10.095, 8.07, 7.354], [2.203, 3.553, 6.59], [0.196, 9.522, 7.709], [6.27, 3.27, 6.43], [4.989, 9.603, 8.423], [1.753, 1.665, 14.75], [9.394, 0.018, 7.623], [8.61, 1.011, 10.193], [4.67, 5.256, 9.628], [2.123, 1.965, 6.285], [3.748, 4.678, 12.387], [6.863, 9.11, 14.371], [6.072, 5.607, 10.425], [6.756, 10.362, 6.707], [8.835, 9.25, 5.439], [8.092, 9.672, 12.154], [6.039, 6.996, 18.071], [10.26, 2.956, 9.081], [2.582, 0.539, 6.872], [6.294, 7.138, 6.93], [3.075, 9.729, 10.655], [7.734, 7.048, 6.249], [4.748, 5.987, 12.703], [8.387, 3.545, 10.777], [7.991, 3.429, 12.346], [6.862, 4.555, 12.667], [2.392, 7.26, 11.316], [1.302, 1.113, 10.655], [10.331, 5.324, 7.861], [1.659, 0.103, 15.136], [0.898, 5.145, 10.282], [8.797, 2.522, 9.584], [4.285, 3.424, 13.154], [3.7, 4.014, 6.182], [5.202, 8.098, 9.197], [6.221, 1.875, 15.529], [1.772, 6.822, 23.209], [5.27, 0.139, 24.736], [0.022, 0.452, 22.91], [5.269, 2.946, 24.674], [2.487, 2.036, 20.711], [8.773, 1.572, 23.204], [4.028, 0.799, 19.857], [8.681, 9.724, 21.618], [1.77, 0.139, 24.732], [2.949, 3.053, 17.314], [3.137, 9.785, 19.006], [5.274, 8.199, 24.682], [5.273, 6.823, 23.213], [0.569, 7.194, 19.502], [0.373, -0.209, 19.783], [3.523, 9.488, 24.308], [3.507, 6.792, 18.415], [0.024, 9.49, 24.306], [8.386, 9.122, 19.144], [3.522, 0.453, 22.916], [8.773, 5.386, 24.734], [5.268, 5.385, 24.736], [7.026, 8.231, 22.731], [1.629, 6.238, 17.965], [0.022, 5.705, 22.914], [6.51, 2.556, 17.432], [3.202, 4.255, 18.934], [1.771, 5.386, 24.73], [3.522, 5.706, 22.914], [1.768, 2.946, 24.669], [7.022, 5.707, 22.921], [1.629, 5.06, 21.066], [3.516, 2.976, 22.719], [0.02, 4.235, 24.298], [0.029, 4.784, 18.518], [0.022, 8.226, 22.728], [8.422, 1.632, 21.086], [10.22, 5.518, 20.463], [3.518, 4.236, 24.3], [5.271, 1.571, 23.207], [0.472, 2.514, 15.313], [5.474, 9.778, 19.895], [7.023, 9.489, 24.312], [5.109, 4.848, 20.616], [1.771, 1.571, 23.2], [7.354, -0.106, 20.316], [1.775, 8.197, 24.678], [8.771, 2.947, 24.673], [0.017, 2.977, 22.716], [10.216, 4.033, 16.575], [3.284, 4.038, 20.941], [9.874, 8.732, 20.517], [8.964, 6.875, 21.103], [7.02, 2.98, 22.721], [7.022, 0.457, 22.922], [8.774, 8.198, 24.686], [8.849, 4.095, 20.557], [9.41, 10.014, 16.346], [7.02, 4.236, 24.305], [7.086, 3.145, 20.562], [4.653, 8.623, 18.109], [1.456, 1.955, 17.896], [8.777, 0.14, 24.733], [5.086, 5.338, 18.552], [5.402, 1.814, 21.075], [7.184, 1.556, 19.027], [6.702, 4.089, 18.745], [1.799, 4.622, 16.641], [3.531, 8.229, 22.726], [6.033, 9.557, 16.992], [8.773, 6.825, 23.214], [8.706, 1.246, 14.971], [0.083, 2.118, 19.945], [1.259, 8.124, 14.106], [1.207, 9.86, 17.468], [7.168, 7.15, 12.434], [9.473, 5.526, 15.7], [9.056, 7.832, 14.069], [9.086, 3.74, 13.452], [4.947, 4.052, 16.8], [4.492, 1.806, 18.207], [9.332, 5.724, 13.746], [4.904, 3.237, 14.895], [0.979, 7.494, 16.683], [3.642, 8.756, 13.117], [8.022, 8.161, 16.709], [3.506, 8.891, 16.491], [8.535, 2.857, 16.854], [0.947, 9.686, 12.481], [4.725, 10.151, 14.953]]}, "run_times": ["melt and quench of 2 cells with the learned potential PET-MAD, 64 runs (163 atoms): 2,132 to 4,833 s each on 4 vCPUs (AMD EPYC, Intel Xeon).", "r²SCAN relaxation, 127 runs (163 atoms): 269 to 2,180 s each on 16 vCPUs (AMD EPYC, Intel Xeon).", "HSE06 single point, 4 runs (163 atoms): 701 to 1,604 s each on 16 vCPUs (AMD EPYC, Intel Xeon)."]}